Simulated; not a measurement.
{"series": "RuO4* → RuO3* + O* on Ru(0001)", "what_changes": "the layer that covers the face", "about": "These values are gathered from the members' own records, and the series may have further members that aren't given here. A pair of members is compared in the methods that have both. The methods disagree on it if two put it in opposite orders, each by more than any stated margin, and it's otherwise too close to tell if one is within that margin. Signs are counted likewise. A percentage is null where the mean size is within the margin. Agreement between methods doesn't show that they're right.", "quantities": [{"quantity": "the top above the free molecule, in eV", "methods_and_checks": ["Plane-wave PAW DFT. rev-vdW-DF2 made the structures and vibrations, from starts that learned potentials proposed, and r²SCAN+rVV10, optB88-vdW and RPBE are single points on those structures. optB88-vdW is close kin to rev-vdW-DF2, so their agreement shows little. RPBE has no dispersion, so it binds large fragments too weakly, to the slab and to each other. A star marks what is adsorbed. Energies are electronic, with no zero-point energy unless they say so. PET-MAD ran with D3 dispersion. A covered cell keeps its whole layer, and no barrier to getting through that is counted. Against 15 barriers of small molecules on Ru, Rh, Ir and NiAl, derived from measurements (three are those of functionals that match molecular beams, one of them RPBE), the mean absolute error was 0.41 eV (46% of the mean size) in rev-vdW-DF2, 0.50 (55%) in r²SCAN+rVV10, 0.35 (39%) in optB88-vdW and 0.16 (18%) in RPBE. On average rev-vdW-DF2 put the 7 from the gas 0.56 eV (77%) too low, the 5 splittings on the surface 0.29 eV (31%) too low and the 3 recombinations 0.28 eV (22%) too high. In rev-vdW-DF2, 29 differences between them of over 0.2 eV (0.87 on average) were 58% off, and 86% had the right sign. So rev-vdW-DF2 missed our pass mark (0.2 eV and 25%, with differences under 50% off and 85% right in sign). RPBE met it. Trends between faces are barely tested. No measured case had a halogen, a precursor or a large ligand, or was on Mo or a silicide. That check is of clean faces. Among spectators only two values were checked, water's binding among O on Ru and CO's barrier to burning among O on Rh (with 0.44 of a layer, against the measured 0.5), and the mean absolute error was 0.18 eV (20% of the mean size) in rev-vdW-DF2, 0.33 (37%) in r²SCAN+rVV10, 0.18 (21%) in optB88-vdW and 0.27 (30%) in RPBE. These are too few for a pass."], "members": [{"member": "none", "note": "The saddle's mode hardly changes the reacting Ru–O distance, so it's mainly another motion, such as a turn, a slide or an approach to the slab.", "rev-vdW-DF2": -4.57, "r²SCAN+rVV10": -5.36, "optB88-vdW": -4.55, "RPBE": -2.63}, {"member": "CH3*, 6 in the cell, or 5.9 a nm²", "note": "Its own record lists doubts.", "rev-vdW-DF2": -3.69, "r²SCAN+rVV10": -4.3, "optB88-vdW": -3.96, "RPBE": -1.56}, {"member": "CO*, 6 in the cell, or 5.9 a nm²", "note": "Its own record lists doubts.", "rev-vdW-DF2": -4.02, "r²SCAN+rVV10": -4.75, "optB88-vdW": -3.93, "RPBE": -1.33}, {"member": "NH*, 6 in the cell, or 5.9 a nm²", "note": "Its own record lists doubts.", "r²SCAN+rVV10": -4.77, "optB88-vdW": -4.0, "RPBE": -1.88}, {"member": "O*, 6 in the cell, or 5.9 a nm²", "note": "In DFT a rough band between a minimum of the reactants and one of the products showed no saddle above both, so the top is the highest minimum on it. Its own record lists doubts.", "rev-vdW-DF2": -3.45, "r²SCAN+rVV10": -4.13, "optB88-vdW": -3.42, "RPBE": -1.49}, {"member": "CO*, 8 in the cell, or 7.9 a nm²", "note": "Its own record lists doubts.", "rev-vdW-DF2": -3.63, "r²SCAN+rVV10": -4.24, "optB88-vdW": -3.42, "RPBE": -0.42}, {"member": "H*, 8 in the cell, or 7.9 a nm²", "note": "On the lowest proposed path DFT found no saddle, and its start relaxed straight to the products. Its own record lists doubts.", "rev-vdW-DF2": -4.38, "r²SCAN+rVV10": -5.08, "optB88-vdW": -4.41, "RPBE": -2.57}, {"member": "NH*, 8 in the cell, or 7.9 a nm²", "note": "Its own record lists doubts. ", "rev-vdW-DF2": -3.49, "r²SCAN+rVV10": -4.24, "optB88-vdW": -3.51, "RPBE": -1.39}, {"member": "O*, 10 in the cell, or 9.8 a nm²", "note": "Its own record lists doubts. ", "rev-vdW-DF2": -2.17, "r²SCAN+rVV10": -2.9, "optB88-vdW": -2.14, "RPBE": -0.19}, {"member": "H*, 12 in the cell, or 11.8 a nm²", "note": "Its own record lists doubts.", "rev-vdW-DF2": -3.18, "r²SCAN+rVV10": -3.84, "optB88-vdW": -3.21, "RPBE": -1.34}, {"member": "Si*, 12 in the cell, or 11.8 a nm²", "note": "Its own record lists doubts. ", "rev-vdW-DF2": -8.25, "r²SCAN+rVV10": -9.78, "optB88-vdW": -8.31, "RPBE": -6.71}]}]}